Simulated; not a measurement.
{"formula": "Cs2NaCeBr6", "space_group": "Fm-3m", "property": "electric field gradients and quadrupole couplings", "method": {"name": "r²SCAN+U (U = 1 eV on Ce)", "program": "dft", "known_error": "In our tests on 74 crystals, none a known magnet or with a U, 83 quadrupole couplings lay typically 10% from the measured ones, but small ones can be far off, and in four salts with nearly degenerate d orbitals Fe's Mössbauer splittings were mostly 1.6 to 3 times too large."}, "notes": ["The gradients are for atoms at rest. Vzz is the tensor's principal value of largest size. A coupling is the size of eQVzz/h, for the isotope's tabulated quadrupole moment Q (Stone, IAEA, INDC(NDS)-0833, 2021).", "Spin–orbit coupling is left out, which can move the gradients at and beside Ce. In our tests it moved some heavy elements' by next to nothing, and Bi's in Bi₂Se₃ by over half.", "The gradients are those of the magnetic state, whose order, uneven filling of the orbitals or slight distortion can give a site a gradient or an asymmetry that the structure's symmetry forbids. Where it makes a site's atoms differ, the largest is given. An NQR line leaves out the hyperfine field of that order, which would split it.", "The remaining notes are on the crystal's structure and ground state.", "In our tests on UO₂, CeO₂ and CeF₃, the gap in r²SCAN+U was about 1 to 3 eV too narrow (against the measured gaps in Chen and Kaltsoyannis, J. Phys. Chem. C 126, 11426, 2022; Lukens et al., Chemical Science, 2023; and Itoh et al., Journal of Luminescence, 2009).", "r²SCAN+U can choose the wrong magnetic order, or give one to a crystal that really has none."], "caution": "The crystal's structure or ground state is in some doubt; see the notes after the results.", "values": {"sites": {"Cs": {"Vzz_1e21_V_per_m2": 0.0}, "Na": {"Vzz_1e21_V_per_m2": 0.0}, "Ce": {"Vzz_1e21_V_per_m2": 0.0}, "Br": {"Vzz_1e21_V_per_m2": 5.53, "asymmetry": 0.0, "Vzz_axis": "along ⟨100⟩ (along its bonds to Ce and Na)", "isotope": "79Br", "quadrupole_coupling_size_MHz": 41.3, "highest_NQR_line_MHz": 20.6}}}, "structure": {"cell": {"a": 11.548}, "sites": [["Cs", "8c", 0.25, 0.25, 0.25], ["Na", "4a", 0, 0, 0], ["Ce", "4b", 0.5, 0.5, 0.5], ["Br", "24e", 0.2496, 0, 0]], "relaxed_in": "r²SCAN+U (U = 1 eV on Ce)", "starting_structure": "a calculated one from the Alexandria database"}, "ground_state": {"method": "r²SCAN+U", "program": "dft", "energy_above_hull_meV_per_atom": 2, "magnetic_order": "ferromagnetic", "kind_of_order_is_decided_in_this_method": false}, "notes_on_the_results": {"notes": ["Among the atoms of Br, Vzz lies along 3 different directions.", "By Löwdin's projections, Br's p orbital along the axis of Vzz holds 1.78 electrons, and the two across it 1.86 each on average. These counts move charge from anions to cations, so they compare only between sites with like neighbours, and to about 0.03 electron. In our tests an imbalance of under 0.2 electron followed the gradient poorly.", "The remaining notes are on the crystal's structure and ground state.", "The magnetic order is undecided, since the lowest states are too close to rank with confidence. The spins lie 8.2 Å or more apart and hardly couple, so they would be paramagnetic at all but the lowest temperatures.", "The electrons with a U may settle in several states, and this is the lowest that a search found in this cell."]}, "run_times": {"this_property": ["r²SCAN+U single point with electric field gradients (10 atoms, 128 k-points, spin-polarised): 54 s on 4 vCPUs (Intel Xeon).", "r²SCAN+U single point (10 atoms, 128 k-points, spin-polarised): 65 s on 4 vCPUs (Intel Xeon).", "Together these used 7.9 vCPU-minutes."]}}